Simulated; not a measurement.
{"step": "CHCCCHCC* → CCCHCC* + CH*", "face": "Ru(10-11)", "about": "Part of a network of reactions for the thermal atomic layer deposition of Ru on itself. The slab was cut from the crystal at rev-vdW-DF2's lattice (a = 2.711, c = 4.276 Å), and is 6.5 Å thick, with its lowest 50% of atoms held. In rev-vdW-DF2 its surface energy is 10% above that of the lowest face that was tried, (0001). In rev-vdW-DF2's tests of this slab with Cl, CO and an adatom, a finer k-mesh than the energies' moved an energy of adsorption by up to 0.02 eV (1.0%), a wider cell (where the site was the same) by 0.008 eV (0.4%), and more held layers by 0.09 eV (4.8%), where the percentages are of those energies' mean size.", "method": "Plane-wave PAW DFT in our DFT code. rev-vdW-DF2 made the structures and vibrations, from starts that learned potentials proposed, and r²SCAN+rVV10, optB88-vdW and RPBE are single points on those structures. optB88-vdW is close kin to rev-vdW-DF2, so their agreement shows little, and RPBE has no dispersion, so it binds large fragments too weakly. A star marks what is adsorbed. Each fragment is alone in its cell on a clean face, where a film that grows is crowded and rough. Energies are electronic, with no zero-point energy unless they say so. The slab is Ru56, with its lowest 28 atoms held, in a cell of 0.93 nm² by 22.5 Å, with a dipole correction. Its k-mesh is 2×2 shifted for structures and 3×3 for energies, which are extrapolated from a Gaussian smearing of 0.2 eV. Each energy had a search for lower electronic states. rev-vdW-DF2's also tested for a magnet, and the other methods have spin only where it found one. Wavenumbers are with the slab held still, so by the reduced mass the stretch of a bond to one of its atoms is too low, by up to about half where that atom is much the lighter. Reactants and products are each at their lowest found, and apart, from runs that aren't among those timed here. Atoms count as bonded within 1.22 times the sum of their covalent radii plus 0.1 Å, and hollows of different stacking aren't told apart.", "search": "The learned potential PET-MAD began 18 scans and 40 guesses with the bonds half made, and refined the lowest, which it also tried at 24 other places. Another learned potential climbed from 32 copies of the lowest tops. A second search began from a low pose of CHCCCHCC* that DFT had relaxed, and DFT also tried pulling that apart. DFT tried 2 of the lowest paths, and a lower one may exist. Moves between sites and conformers are taken to be faster than the step. One calculator jumped between all these structures, which is the likely cause of any warning on its trajectory's energy.", "known_errors": ["Against 15 barriers of small molecules on Ru, Rh, Ir and NiAl, derived from measurements (three are those of functionals that match molecular beams, one of them RPBE), the mean absolute error was 0.41 eV (46% of the mean size) in rev-vdW-DF2, 0.50 (55%) in r²SCAN+rVV10, 0.35 (39%) in optB88-vdW and 0.16 (18%) in RPBE. On average rev-vdW-DF2 put the 7 from the gas 0.56 eV (77%) too low, the 5 splittings on the surface 0.29 eV (31%) too low and the 3 recombinations 0.28 eV (22%) too high. In rev-vdW-DF2, 29 differences between them of over 0.2 eV (0.87 on average) were 58% off, and 86% had the right sign. So rev-vdW-DF2 missed our pass mark (0.2 eV and 25%, with differences under 50% off and 85% right in sign). RPBE met it. Trends between faces are barely tested. No measured case had a halogen, a precursor or a large ligand, or was on Mo or a silicide.", "A random 162 steps were searched again on PET-MAD alone, about three times as hard and from another seed. In rev-vdW-DF2 its top was over 0.1 eV lower (about 14% of a typical barrier) in 24, and that much higher in 11. Only 10 of the lower ones were converged saddles that lead to the products, and those were at most 0.5 eV lower.", "As a test of the program alone, VASP made r²SCAN+rVV10 single points on the same structures for 1099 steps of smaller fragments without spin. Its barriers differed from our DFT code's by a mean 0.004 eV (0.6% of their mean size), and by at most 0.03."], "outcome": "On the lowest proposed path DFT found no saddle, and its start relaxed straight to the products. The top is no stationary point: DFT relaxed it with its reacting coordinates held where PET-MAD's path was highest, and with springs on any other bond within the adsorbate that was about to part.", "top_above_the_reactants_eV": {"r²SCAN+rVV10": 0.95, "optB88-vdW": 1.12, "RPBE": 1.07}, "reaction_energy_eV": {"rev-vdW-DF2": -0.54, "r²SCAN+rVV10": -0.69, "optB88-vdW": -0.41, "RPBE": -0.49, "range": "0.28 eV, 53% of their mean size (0.28 eV without RPBE)", "signs": "agree"}, "rates": {"about": "By transition-state theory, at kT/h over the highest in free energy of the top and the two sides, with no tunnelling, diffusion or count of equivalent paths. Where two fragments meet, a constant is per site, and is to be multiplied by both coverages. The adsorbate's atoms vibrate harmonically on a rigid slab, with imaginary modes and those under 50 cm⁻¹ raised to that, which understates the entropy of what is loosely bound.", "°C": [200, 300, 400], "forward": {"rev-vdW-DF2_zero_point_change_to_the_top_eV": -0.06, "rev-vdW-DF2_prefactor_over_the_top_at_300_°C_per_s": "5.3e+12", "log10_rate_constant_per_s": {"rev-vdW-DF2": [2.6, 4.4, 5.7], "r²SCAN+rVV10": [3.2, 4.9, 6.1], "optB88-vdW": [1.4, 3.4, 4.8], "RPBE": [1.9, 3.8, 5.2], "range": [1.8, 1.5, 1.3], "range_without_RPBE": [1.8, 1.5, 1.3]}}, "backward": {"rev-vdW-DF2_zero_point_change_to_the_top_eV": 0.01, "rev-vdW-DF2_prefactor_over_the_top_at_300_°C_per_s": "5.6e+12", "log10_rate_constant_per_s": {"rev-vdW-DF2": [-3.9, -0.9, 1.1], "r²SCAN+rVV10": [-4.9, -1.8, 0.4], "optB88-vdW": [-3.6, -0.8, 1.3], "RPBE": [-3.9, -1.0, 1.0], "range": [1.3, 1.0, 0.9], "range_without_RPBE": [1.3, 1.0, 0.9]}}}, "in_rev-vdW-DF2": {"apart": {"CHCCCHCC*": "C to 4 Ru; C to 2 Ru (×4); C to 1 Ru", "CH*": "C to 4 Ru", "CCCHCC*": "C to 4 Ru (×2); C to 2 Ru (×2); C to 1 Ru"}, "along_the_path": {"top": {"eV_against_the_top_on_the_structures_mesh": 0.0, "parting_C6–C7_Å": 2.34, "bonded": "C to 4 Ru (×2); C to 3 Ru (×2); C to 1 Ru; C to 2 Ru"}, "after": {"eV_against_the_top_on_the_structures_mesh": -0.01, "parting_C6–C7_Å": 2.26, "bonded": "C to 4 Ru (×2); C to 2 Ru (×2); C to 1 Ru; C to 3 Ru"}}, "at_the_top": {"bonds_to_the_slab_Å": {"C1–Ru(s)": [2.12, 2.21, 2.23, 2.24], "C2–Ru(s)": [2.04, 2.48, 2.54], "C3–Ru(s)": [2.23], "C5–Ru(s)": [2.07, 2.13], "C6–Ru(s)": [2.12, 2.13, 2.17, 2.19], "C7–Ru(s)": [1.9, 2.02, 2.45]}, "own_bonds_Å": {"C1–C2": 1.38, "C2–C3": 1.43, "C3–H4": 1.09, "C3–C5": 1.46, "C5–C6": 1.39, "C7–H8": 1.1}, "bader_charge_e": -1.74, "bader_charges_e": {"C1": -0.44, "C2": -0.29, "C3": -0.01, "H4": 0.08, "C5": -0.26, "C6": -0.45, "C7": -0.46, "H8": 0.09}, "work_function_eV": {"clean": 5.2, "with_it": 4.69}, "d_band_centre_of_the_bonded_atoms_when_clean_eV": -1.38, "largest_move_of_a_slab_atom_Å": 0.15, "wavenumbers_cm-1": "181i 218 237 323 343 379 401 410 427 457 473 518 597 653 678 778 815 871 952 1216 1350 1448 3032 3035", "structure_Å": "C1 0.00 0.00 1.00; C2 1.23 0.44 1.43; C3 2.52 0.46 2.07; H4 2.76 -0.19 2.92; C5 3.45 1.45 1.56; C6 4.67 1.41 0.89; C7 6.94 1.76 1.35; H8 6.74 1.65 2.42; Ru(s) 1.08 1.41 -0.36; Ru(s) 1.04 -1.35 -0.26; Ru(s) 8.31 1.41 0.09; Ru(s) -1.55 -1.32 0.08; Ru(s) 3.31 -0.06 0.06; Ru(s) 3.27 2.86 0.06; Ru(s) 5.96 0.07 -0.14; Ru(s) 5.99 2.72 -0.15"}}, "run_times": ["a search for a fragment's poses with the learned potential PET-MAD (64 atoms): 529 s on 16 vCPUs (AMD EPYC).", "a search for a step's saddles with the learned potential PET-MAD, 2 runs (64 atoms): 495 to 606 s each on 16 vCPUs (Intel Xeon).", "rev-vdW-DF2 search for a saddle and its ends in our DFT code, with the learned potential PET-MAD choosing the steps, 3 runs (64 atoms): 472 to 833 s each on 16 vCPUs (AMD EPYC, Intel Xeon).", "rev-vdW-DF2 relaxation of a slab in our DFT code (56 atoms): 27 s on 16 vCPUs (AMD EPYC).", "rev-vdW-DF2 single point on a slab in our DFT code, with a search for lower electronic states, 3 runs (56 to 64 atoms): 19 to 218 s each on 16 vCPUs (AMD EPYC).", "r²SCAN+rVV10 single point on a slab in our DFT code, with a search for lower electronic states, 2 runs (56 to 64 atoms): 134 to 183 s each on 16 vCPUs (AMD EPYC).", "optB88-vdW single point on a slab in our DFT code, with a search for lower electronic states, 2 runs (56 to 64 atoms): 45 to 162 s each on 16 vCPUs (AMD EPYC, Intel Xeon).", "RPBE single point on a slab in our DFT code, with a search for lower electronic states, 2 runs (56 to 64 atoms): 37 to 65 s each on 16 vCPUs (AMD EPYC, Intel Xeon).", "searches for saddles and their ends with a learned potential, and not DFT (64 atoms): 17 s on one shared H100.", "rev-vdW-DF2 force constants of an adsorbate by finite differences in our DFT code, 2 runs (64 atoms): 218 to 233 s each on 16 vCPUs (AMD EPYC)."]}